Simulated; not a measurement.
{"material": "amorphous Al₃₇Zr₃₂Ge₃₁ oxide", "family": "optical oxide films and glasses", "design": {"base": "Al", "second": "Ge", "second_percent": 31, "third": "Zr", "third_percent": 32, "fourth": null, "fourth_percent": 0}, "nominal_atomic_percent": {"Al": 13.14, "Ge": 11.01, "O": 64.48, "Zr": 11.37}, "method": "One cell of this glass, which learned potentials quenched from the melt and DFT then relaxed. One cell's values scatter about the glass's. Springs kept the hot anions from pairing. So fast a quench leaves more disorder than a real glass has, and the composition may really crystallise or unmix. VASP then calculated the cells in r²SCAN+rVV10 at one k-point, without spin. A cell counts as relaxed if no force is over 0.15 eV/Å. A learned potential proposes how the ions follow a strain or a field, and directions in which it slides are pinned. That can leave one cell's modulus a fifth too high. The moduli are Voigt's averages, an upper bound. Neighbours are counted within 1.32 times the cation's usual distance to its three nearest anions, and their means are over the cations. The mean bond length averages each kind of bond's median. The formation energy is from the elements' crystals and molecules, whose runs had their own cutoff and k-meshes, with no correction. The electrons' responses are plain r²SCAN's. The spectrum is of independent electrons on a finer mesh, with the empty bands raised by HSE06's shift. Tauc's line is fitted where α is 30,000 to 200,000 per cm, and no gap is given where it ends well below the cells' lowest transitions. The index is at 633 nm, from ε∞ in a finite field, with that spectrum's dispersion.", "check_against_measurements": {"summary": "Against measurements on dense films and bulk glasses of oxides and oxynitrides, this method's mean error, and its root-mean-square error in a change, were: density 1% low and 5% (45 cases); Young's modulus 18% low and 21% (29 cases); index 1% high and 3% (34 cases); dielectric constant κ 3% low and 37% (76 cases); Tauc gap 13% low and 23% (31 cases, and 1 with no value). Over amorphous materials of all sorts, they were 1% high and 2% for 50 bond lengths, and 1% high and 13% for 53 coordination numbers. No formation energy or thermal conductivity was compared.", "properties": {"density": {"bar": "met", "least_change_taken_as_resolved": "12%"}, "Young's modulus": {"bar": "missed, with an error in a change of 21% (23% among films), against a bar of 11% and 64% for predicting no change", "least_change_taken_as_resolved": "26%"}, "refractive index": {"bar": "missed, with an error in a change of 4.1% among films, against a bar of 3.5% and 19% for predicting no change", "least_change_taken_as_resolved": "7%"}, "dielectric constant κ": {"bar": "missed, with an error in a change of 37% (45% among films), against a bar of 15% and 90% for predicting no change", "least_change_taken_as_resolved": "57%"}, "Tauc gap": {"bar": "missed, with an error in a change of 23%, against a bar of 9% and 39% for predicting no change", "least_change_taken_as_resolved": "26%"}, "mean bond length": {"bar": "missed, with an error in a change of 2.7% among films, against a bar of 2% and 22% for predicting no change", "least_change_taken_as_resolved": "4%"}, "mean coordination number": {"bar": "missed, with an error in a change of 13% (15% among films), against a bar of 10% and 69% for predicting no change", "least_change_taken_as_resolved": "17%"}}}, "known_limit": "In the comparison with measurements, five of nine films with much La or Zr had a calculated κ of 1.6 to 1.8 times the measured one, though two of LaLuO₃ had a third too little. So a rise in κ that comes from adding either may not be real.", "atoms_in_the_cell": {"Al": 12, "Ge": 11, "O": 64, "Zr": 12}, "density_g_per_cm3": 4.139, "youngs_modulus_gpa": 92.678, "mean_coordination": 5.114, "mean_bond_length_angstrom": 1.941, "formation_energy_ev_per_atom": -2.845, "static_dielectric_constant": 12.023, "refractive_index": 1.838, "tauc_gap_ev": 5.205, "bulk_modulus_gpa": 75.709, "shear_modulus_gpa": 35.756, "electronic_dielectric_constant": 3.296, "hse06_gap_between_levels_at_gamma_ev": 4.798, "failures": [], "structure_from_the_learned_potential": {"cubic_cell_side_angstrom": 10.972, "positions_angstrom": {"Al": [[1.036, 1.704, 8.363], [8.509, 0.364, 4.93], [9.27, 9.345, 2.749], [5.435, 0.995, 4.536], [9.111, 4.3, 1.318], [8.575, 6.885, 1.208], [2.869, 6.02, 4.307], [0.598, 8.085, 10.616], [7.638, 3.088, 3.749], [7.613, 8.037, 4.357], [0.397, 6.432, 2.532], [3.961, 9.405, 4.356]], "Ge": [[7.724, 10.954, 10.953], [1.173, 9.215, 2.671], [6.212, 3.431, 7.847], [10.447, 2.775, 4.162], [4.821, 0.779, 9.851], [1.845, 0.03, 0.345], [0.599, 9.646, 7.882], [0.281, 3.966, 6.86], [3.181, 1.152, 2.958], [3.583, 10.818, 7.192], [5.28, 7.535, 5.951]], "O": [[9.889, 7.608, 0.127], [8.711, 0.418, 6.63], [7.214, 2.088, 8.377], [4.541, 0.987, 6.017], [8.437, 10.557, 1.543], [0.012, 0.267, 8.471], [0.089, 9.41, 6.237], [6.761, 6.716, 5.389], [3.306, 0.268, 10.514], [1.323, 7.796, 1.481], [10.375, 5.424, 6.659], [8.465, 2.848, 2.168], [3.752, 6.826, 5.563], [0.227, 2.777, 2.612], [8.172, 10.169, 9.388], [9.737, 1.164, 3.948], [5.134, 7.864, 7.625], [10.298, 3.478, 0.349], [3.631, 5.649, 8.436], [0.728, 1.337, 0.576], [3.221, 4.304, 4.493], [2.358, 10.66, 2.02], [8.191, 6.797, 8.112], [7.829, 5.316, 0.676], [6.023, 0.263, 0.072], [2.21, 1.281, 4.383], [1.976, 3.856, 7.258], [5.655, 8.713, 4.598], [2.329, 9.67, 8.225], [6.172, 4.708, 9.043], [6.348, 4.19, 3.457], [9.761, 5.777, 2.143], [7.41, 7.624, 10.852], [2.421, 8.766, 3.806], [3.68, 6.13, 2.739], [10.757, 10.331, 2.317], [4.774, 2.482, 9.643], [7.249, 4.078, 6.582], [3.074, 2.494, 1.78], [8.353, 9.728, 4.274], [0.834, 9.79, 10.745], [8.849, 1.313, 10.651], [1.468, 7.198, 6.992], [3.581, 9.529, 6.045], [2.752, 4.595, 10.691], [7.124, 1.433, 4.421], [4.51, 10.853, 3.451], [4.591, 3.341, 7.133], [10.696, 8.467, 8.886], [1.354, 5.23, 1.63], [4.88, 10.799, 8.394], [2.388, 1.237, 7.29], [1.12, 6.227, 4.196], [0.672, 3.087, 5.377], [8.117, 7.916, 2.602], [4.969, 4.906, 0.915], [9.057, 3.751, 4.625], [10.511, 2.683, 7.865], [4.595, 7.219, 10.691], [10.729, 8.182, 3.39], [1.998, 7.24, 9.992], [4.534, 2.301, 3.813], [9.083, 7.267, 5.265], [1.731, 2.631, 9.638]], "Zr": [[9.913, 1.38, 1.552], [4.55, 4.166, 2.755], [8.29, 5.737, 6.462], [8.692, 8.152, 9.426], [3.075, 7.442, 8.128], [3.343, 3.787, 8.907], [3.106, 2.641, 5.662], [3.095, 6.337, 0.669], [8.926, 1.149, 8.366], [1.342, 3.421, 0.691], [6.102, 5.912, 10.584], [0.139, 7.491, 5.55]]}}, "structure_relaxed_by_dft": {"cubic_cell_side_angstrom": 10.915, "positions_angstrom": {"Al": [[1.105, 1.835, 8.213], [8.59, 0.39, 4.949], [9.162, 9.283, 2.619], [5.51, 0.436, 4.558], [9.035, 4.26, 1.27], [8.444, 6.845, 1.285], [2.968, 6.0, 4.252], [0.545, 8.018, 10.596], [7.551, 2.969, 3.765], [7.72, 8.217, 4.477], [0.333, 6.402, 2.489], [3.456, 9.144, 4.422]], "Ge": [[7.668, 10.858, 10.893], [1.014, 9.216, 2.58], [6.205, 3.443, 7.738], [10.394, 2.904, 4.109], [4.793, 0.67, 9.874], [1.802, 0.027, 0.308], [0.601, 9.673, 7.99], [0.275, 4.029, 6.812], [3.182, 1.026, 2.976], [3.63, 10.7, 7.224], [5.334, 7.993, 5.904]], "O": [[9.787, 7.616, 0.236], [8.712, 0.435, 6.657], [7.25, 2.202, 8.366], [4.535, 0.839, 5.975], [8.292, 10.504, 1.565], [0.084, 0.382, 8.51], [0.099, 9.463, 6.345], [6.728, 6.949, 5.37], [3.344, 10.915, 10.543], [1.43, 7.829, 1.471], [10.344, 5.51, 6.741], [8.39, 2.825, 2.16], [4.05, 7.439, 4.65], [0.198, 2.885, 2.54], [8.125, 10.091, 9.332], [9.773, 1.254, 3.963], [5.069, 7.608, 7.557], [10.203, 3.441, 0.266], [3.31, 5.476, 8.116], [0.708, 1.324, 0.616], [3.444, 4.316, 4.591], [2.269, 10.541, 2.01], [8.018, 6.683, 8.186], [7.816, 5.293, 0.548], [5.976, 0.172, 0.157], [2.159, 1.285, 4.364], [1.89, 3.477, 7.32], [6.21, 9.363, 5.039], [2.358, 9.556, 8.223], [5.781, 4.619, 8.974], [6.271, 4.068, 3.436], [9.626, 5.697, 2.183], [7.3, 7.645, 10.856], [1.761, 9.003, 4.157], [3.558, 5.897, 2.61], [10.601, 10.33, 2.209], [4.745, 2.359, 9.732], [7.154, 4.208, 6.505], [3.032, 2.432, 1.805], [8.646, 9.742, 4.239], [0.794, 9.729, 10.62], [8.792, 1.282, 10.611], [1.771, 7.221, 6.677], [3.757, 9.332, 6.121], [2.845, 4.491, 10.68], [7.108, 1.285, 4.407], [4.272, 10.445, 3.521], [4.584, 3.153, 7.115], [10.621, 8.384, 8.86], [1.212, 5.301, 1.409], [4.942, 10.649, 8.403], [2.424, 1.115, 7.231], [1.221, 6.255, 4.076], [0.715, 3.351, 5.239], [7.962, 7.903, 2.66], [5.056, 4.979, 0.921], [8.939, 3.755, 4.627], [10.423, 2.721, 7.777], [4.415, 7.093, 10.274], [10.548, 8.065, 3.135], [1.841, 7.064, 9.944], [4.618, 1.97, 3.718], [9.152, 7.364, 5.328], [1.812, 2.506, 9.651]], "Zr": [[9.827, 1.374, 1.568], [4.523, 3.985, 2.675], [8.248, 5.851, 6.405], [8.618, 8.093, 9.421], [3.105, 7.351, 8.262], [3.409, 3.695, 8.901], [3.195, 2.508, 5.627], [3.045, 6.262, 0.639], [8.948, 1.222, 8.365], [1.298, 3.391, 0.659], [6.07, 5.913, 10.434], [0.316, 7.68, 5.43]]}}, "run_times": ["melt and quench on the learned potential PET-MAD-S 1.6 (with VASP's single points, to correct its pressure), 6 runs (96 to 104 atoms): 4,139 to 5,976 s each on 4 vCPUs (AMD EPYC, Intel Xeon).", "r²SCAN+rVV10 relaxation in VASP, 6 runs (96 to 104 atoms): 510 to 1,881 s each on 16 vCPUs (AMD EPYC, Intel Xeon).", "r²SCAN response to a field in VASP, 4 runs (96 to 101 atoms): 885 to 2,990 s each on 16 vCPUs (AMD EPYC, Intel Xeon).", "r²SCAN+rVV10 force constants in VASP, 4 runs (96 to 101 atoms): 689 to 1,395 s each on 16 vCPUs (AMD EPYC, Intel Xeon).", "r²SCAN+rVV10 elastic constants in VASP, 5 runs (96 to 104 atoms): 1,295 to 2,637 s each on 16 vCPUs (AMD EPYC).", "HSE06 levels in VASP, 4 runs (96 to 101 atoms): 159 to 307 s each on 16 vCPUs (AMD EPYC, Intel Xeon).", "r²SCAN optical spectrum in VASP, 4 runs (96 to 101 atoms): 440 to 1,104 s each on 16 vCPUs (AMD EPYC, Intel Xeon).", "r²SCAN+rVV10 elastic constants in VASP, with no result: 3,648 s on 16 vCPUs (Intel Xeon)."]}